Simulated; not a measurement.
{"formula": "Ca8Bi5S", "space_group": "I-4", "property": "Bader charges", "method": {"name": "r²SCAN+rVV10, with Bader's analysis of the density", "program": "our DFT code", "known_error": "In our tests on over 100 crystals, our DFT code's and VASP's mean charges of an element differed by 0.01 e in the median, and by about 0.3 e at most, in perchlorates, where our DFT code's match a calculation with all the electrons."}, "notes": ["A Bader charge is not an oxidation state: in a salt it's usually smaller, and in an alloy it also counts how the atoms share the space.", "Our own script averages the atoms' charges, and gives any maximum of the density on a bond between two like atoms of a non-metal or metalloid to those atoms.", "Electrons between the atoms, as in an electride, count as an atom's unless the density has a maximum there.", "The values leave out spin–orbit coupling."], "values": {"mean_charges_e": {"Ca": 1.38, "Bi": -1.89, "S": -1.61}, "mean_basin_volumes_Å3": {"Ca": 15.6, "Bi": 52.1, "S": 38.3}}, "structure": {"cell": {"a": 9.388, "c": 9.616}, "sites": [["Ca", "8g", 0.0643, 0.1963, 0.2949], ["Ca", "8g", 0.079, 0.3243, 0.9415], ["Bi", "2a", 0, 0, 0], ["Bi", "8g", 0.1265, 0.2515, 0.6197], ["S", "2c", 0, 0.5, 0.25]], "relaxed_in": "r²SCAN+rVV10", "starting_structure": "a calculated one from the Alexandria database"}, "ground_state": {"method": "r²SCAN+rVV10", "program": "our DFT code", "energy_above_hull_meV_per_atom": 45, "magnetic_order": "none"}, "notes_on_the_results": {"notes": ["The remaining notes are on the crystal's structure and ground state.", "The ground state's Fermi level lies about 0.5 eV below a gap of about 1.1 eV, with 1 hole between them for every 14 atoms.", "Spin–orbit coupling takes the ground state's density of states at the Fermi level from 0.45 to 0.32 per eV per atom."]}, "run_times": {"this_property": ["Our DFT code, r²SCAN+rVV10 single point with Bader charges (14 atoms, 6×6×6 k-mesh): 32 s on 16 vCPUs (Intel Xeon)."]}}